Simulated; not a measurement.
{"formula": "GaNbO4", "space_group": "Pnc2", "property": "large polarons", "method": {"name": "r²SCAN, by Fröhlich's model and Feynman's solution of it, from the band masses, the Born charges and the vibrations at Γ", "program": "dft", "known_error": "In our tests on six simple semiconductors and halides, the electrons' coupling lay within 20% of the value that follows from measurements in five (listed by Devreese, arXiv:cond-mat/0004497) and was half of it in CuCl (whose measured phonon we took from memory), and holes, edges of d or f bands and compounds of Pb, Bi or Po weren't tested."}, "notes": ["Masses are in electron masses, at the polar phonons' energy from each band edge, and α is the Fröhlich coupling. The model leaves out short-range forces, which can trap a carrier whatever its α.", "Here k is in the reciprocal vectors of the cell that is given.", "The remaining notes are on the crystal's structure and ground state.", "In a wide-gap oxide of Ti, V, Nb, Ta, Mo or W, the gap in r²SCAN is typically 0 to 15% below the measured edge of absorption, by our tests."], "structure": {"cell": {"a": 4.913, "b": 4.657, "c": 5.58}, "sites": [["Ga", "2a", 0, 0, 0], ["Nb", "2b", 0.5, 0, 0.3658], ["O", "4c", 0.1809, 0.2295, 0.2783], ["O", "4c", 0.3248, 0.7241, 0.5569]], "relaxed_in": "r²SCAN", "starting_structure": "a calculated one from the Alexandria database"}, "values": {"electron_frohlich_coupling": null, "electron_polaron_binding_meV": null, "electron_polaron_mass_m_e": null, "hole_frohlich_coupling": 4.04, "hole_polaron_binding_meV": 333, "hole_polaron_mass_m_e": null, "mean_longitudinal_polar_phonon_meV": 77}, "ground_state": {"method": "r²SCAN", "program": "dft", "energy_above_hull_meV_per_atom": 22, "magnetic_order": "none"}, "notes_on_the_results": {"notes": ["ε∞ is 5.06 and ε₀ is 25.6, and 1/ε∞ − 1/ε₀, as a mean over directions, is 0.158. The longitudinal polar modes that screen most lie between 38 and 104 meV.", "Electrons, at a point near k = (0.3, 0.1, 0.5): the conductivity mass is 3.9, and α uses ⟨√m⟩² = 4.6. Summed over the polar modes, α is 4.55, and with a mean phonon of 78 meV the length √(ħ/2mω) is 3.2 Å. The polaron is bound by 382 meV, and its mass is 17. With the band's anisotropy, the coupling adds to the polaron's mass, to first order, as α = 5.74 would in a round band. By direction and band, the masses run from about 1.6 to 17 or more, so one mass stands for them only roughly. The polaron's mass is unsure, since at so strong a coupling it rises steeply with any error in α, and the carrier may trap itself. Many carriers would lie further from the edge than the band was followed, so the conductivity mass and the polaron's mass are rough. None of these numbers for the electrons counts as a value, since in r²SCAN another valley at the zone-boundary point k = (0.5, 0, 0), or a flat stretch of the band, lies within 0.05 eV of their edge, and the model leaves that out.", "Holes, at a point near k = (0.11, 0, 0): the conductivity mass is 2.5, and α uses ⟨√m⟩² = 3.6. Summed over the polar modes, α is 4.04, and with a mean phonon of 78 meV the length √(ħ/2mω) is 3.7 Å. The polaron is bound by 333 meV, and its mass is 9.9. With the band's anisotropy, the coupling adds to the polaron's mass, to first order, as α = 5.81 would in a round band. By direction and band, the masses run from about 0.99 to 15 or more, so one mass stands for them only roughly. The polaron's mass counts as no value, since at so strong a coupling it rises steeply with any error in α, and the carrier may trap itself.", "Each band within 0.12 eV of an edge is calculated out to 0.4 Å⁻¹ from it, and interpolated smoothly between the calculated directions. The conductivity mass is from the carriers' mean squared speed in those bands, by Boltzmann's weights. Their kT is set to two fifths of the phonons' energy, so that a parabolic band's current would be carried at that energy.", "For the coupling and the range of masses, a band is taken as a parabola in each direction, which understates α and the polaron's mass where it flattens further out. Where it doesn't reach the phonons' energy, the parabola is fitted where it comes nearest to that, and is rough. In the coupling, a split-off band counts by its Boltzmann factor at 300 K, or is left out if it's over 0.04 eV away and flat in some direction. A polaron's mass is the conductivity mass times the factor that Feynman's whole solution gives for the ellipsoid that best fits its band.", "The remaining notes are on the crystal's structure and ground state.", "The crystal lies 22 meV per atom above another structure of this formula, one from the Materials Project in space group C2/m."]}, "run_times": {"this_property": ["r²SCAN DFPT Γ-point phonons, permittivity and Born charges with their ground state (12 atoms, 72 k-points, further k-points of its own for the field's response): 25 s on 16 vCPUs (AMD EPYC).", "r²SCAN single point with band energies (12 atoms, 72 k-points, bands at 197 k-points): 8 s on 16 vCPUs (AMD EPYC).", "r²SCAN single point with band energies, 6 runs (12 atoms, 72 k-points): from 6 s (bands at 4 k-points) to 21 s (bands at 99 k-points) on 4 vCPUs (AMD EPYC), summing to 61 s.", "r²SCAN single point with band energies (12 atoms, 72 k-points, bands at 169 k-points): 30 s on 4 vCPUs (Intel Xeon).", "Together these used 15 vCPU-minutes."]}}